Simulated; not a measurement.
{"material": "ZrCl", "space_group": "R-3m (166)", "method": "Plane-wave PAW DFT in our DFT code, on a perfect, fully ordered crystal, which may really be disordered, or stable only at another pressure or temperature. The main method, r²SCAN, relaxed it at 0 K within its space group, and searched its primitive cell for a lower electronic or magnetic state. Its Fermi surface is in r²SCAN, PBEsol, LAK (the meta-GGA of Lebeda, Aschebrock and Kümmel), HSE06 and r²SCAN with spin–orbit coupling, all from that structure and any moments, with no further search. Spin–orbit coupling is left out unless it's named. The interpolated bands were cut into sheets at a row of energies, for a thermal mean at 295 K, and Chambers's formula was summed over the electrons' semiclassical orbits on them, without magnetic breakdown. Except in any section on phonons, the scattering isn't calculated. Every state is assumed to have either the same mean free path λ or the same relaxation time, whose size then cancels from the weak-field Hall coefficient. The Hall tensors for assumed scattering in r²SCAN, PBEsol, LAK, HSE06 and r²SCAN with spin–orbit coupling, at 295 and 0 K, and any bands' parts of them, come instead from further runs, in which our own code summed the weak-field limit of Chambers's formula over the sheets' triangles, with no orbits. Those sheets were cut at the usual accuracy.", "definitions": "The Hall tensor R is that of E = (R B) × J, and is negative for electrons. Its mean is a third of its trace. The Hall density is 1/|eR|, from that mean, and counts the carriers only for a single round pocket. ρλ is the resistivity times an equal path, and its mean is that of the mean conductivity. The Hall mobility is the size of the mean R over the mean resistivity, so in an anisotropic metal it mixes directions. It's left out where the anisotropy is extreme, or puts it above the mobility for every choice of axes. The ballistic conductance is per area of the named plane. x lies along a, y in the plane of a and b, and z at right angles to both.", "tests": "Our tests, as shares of a Hall tensor's largest component (or of 0.5e-10 m³/C, if that is more), for assumed scattering: in the main method, finer meshes and sheets moved about 4,000 metals' tensors at 0 K by a median 0.3%, about one in 100 by over 10%, and the worst by 56%. Our own sum over the triangles stands in for the orbits where the usual sheets failed, where ρλ differs over tenfold between directions, or where the tensors at 0 and 295 K lie very far apart. In PBEsol, VASP with BoltzTraP2 repeated 131 cells of up to 8 atoms within a median 2.5% for equal paths and 5% for equal times, though a tenth were over about 20% off, and the worst 73%. The finer settings moved the mean transverse magnetoresistance at 100 T nm by a median 0.3% of itself and up to 20%, where it's over 0.001%. HSE06's k-mesh is twice as coarse as the others', and neither it nor the phonons' meshes were tested.", "lab_check": "Our Hall coefficients missed their lab check, which was fixed beforehand for equal paths. In 15 nonmagnetic compounds at room temperature, two of them silicides and none an aluminide, the main method's differed from the measured ones by a median 59%, with one sign wrong, and 5 of 14 elements' signs were wrong too. For equal times the compounds' differed by 57%, with no sign wrong. With the phonons' own scattering they differed by 39%, with no sign wrong, in the 14 that gave a value. Most of the measurements are of films or were read off figures, and three doubtful ones were left out. Other studies of three of our worst misses, which we looked for only afterwards, differ from those used by up to tenfold and lie nearer to ours, so these figures may overstate our errors up to twofold.", "doubts": ["Dispersion may matter to its structure, and was left out, so any weakly bound layers or chains may lie too far apart.", "Some of these results are doubtful; see the notes after them."], "with_the_phonons'_scattering": {"method": "The linearised Boltzmann equation was solved at 295 K, at each functional's own 0 K lattice and without spin–orbit coupling, with harmonic phonons and their couplings from density-functional perturbation theory. It leaves out thermal expansion, anharmonicity, defects and all other scattering. The mean free path is ρλ over the resistivity, averaged over three axes.", "by_method": {"r²SCAN": {"Hall_coefficient_1e-10_m3_C": {"field along a": -51.8, "field along c": 114.0, "mean": 3.36}, "resistivity_uohm_cm": {"along a": 188.0, "along c": 32600.0, "mean": 282.0}, "mean_free_path_nm": 2.91, "cell_lengths_A": [3.443, 3.443, 27.533]}, "PBEsol": {"Hall_coefficient_1e-10_m3_C": {"field along a": -27.8, "field along c": 40.7, "mean": -4.94}, "resistivity_uohm_cm": {"along a": 151.0, "along c": 80300.0, "mean": 226.0}, "mean_free_path_nm": 2.26, "cell_lengths_A": [3.393, 3.393, 28.161]}}, "no_result": {"RPBE": "Its harmonic phonons have imaginary modes, of up to 0.43i meV, beside which the scattering has no converged value."}, "the_resistivity's_lab_check": "This method missed its lab check. At room temperature the main method differed from the measured phonon-limited resistivities of 10 compounds by a factor of 1.6 on average (7 too low). Studies of one compound can differ by 70%. It differed from 16 less certain values, most of which include defects' resistance, by a factor of 1.9 on average (15 too low).", "notes_on_the_results": {"doubts": ["With the phonons' scattering, the methods disagree on the mean Hall coefficient's sign."]}}, "Hall_coefficient_at_295_K_for_assumed_scattering_1e-10_m3_C": {"r²SCAN": {"equal_mean_free_paths": {"field along a": -161.0, "field along c": -26.3, "mean": -116.0}, "equal_relaxation_times": {"field along a": -73.1, "field along c": 48.4, "mean": -32.6}}, "PBEsol": {"equal_mean_free_paths": {"field along a": -104.0, "field along c": -22.8, "mean": -76.8}, "equal_relaxation_times": {"field along a": -52.8, "field along c": 27.0, "mean": -26.2}}, "LAK": {"equal_mean_free_paths": {"field along a": -204.0, "field along c": -24.0, "mean": -144.0}, "equal_relaxation_times": {"field along a": -90.3, "field along c": 71.2, "mean": -36.5}}, "HSE06": {"equal_mean_free_paths": {"field along a": -237.0, "field along c": -25.2, "mean": -166.0}, "equal_relaxation_times": {"field along a": -104.0, "field along c": 91.7, "mean": -39.0}}, "r²SCAN with spin–orbit coupling": {"equal_mean_free_paths": {"field along a": -155.0, "field along c": -27.4, "mean": -112.0}, "equal_relaxation_times": {"field along a": -76.0, "field along c": 46.6, "mean": -35.2}}}, "its_mean_for_equal_paths": {"sign": "All 5 methods with a value have it negative, though they share that assumption.", "range_across_methods_1e-10_m3_C": 89.2, "as_percent_of_their_mean_size": 73.0}, "by_band_in_r²SCAN_for_equal_paths": {"about": "The bands near the Fermi level, upwards in energy, but for those with next to no part. Two that a screw axis sticks together on a face of the zone count as one.", "bands": [{"percent_of_the_conductivity": 42.0, "part_of_the_mean_Hall_coefficient_1e-10_m3_C": 10.9}, {"percent_of_the_conductivity": 58.0, "part_of_the_mean_Hall_coefficient_1e-10_m3_C": -127.0}]}, "magnetoresistance": {"about": "The rise of the resistivity in a field, in % and to no finer than 0.001, for equal paths. It depends only on the field times the path. A mean is over fields and currents along x, y and z. These values have no lab check.", "transverse_mean": {"r²SCAN": {"100 T nm": 1.4, "1000 T nm": 74.0}, "PBEsol": {"100 T nm": 1.1, "1000 T nm": 62.0}, "LAK": {"100 T nm": 1.5, "1000 T nm": 83.0}, "HSE06": {"100 T nm": 1.7, "1000 T nm": 92.0}, "r²SCAN with spin–orbit coupling": {"100 T nm": 1.4, "1000 T nm": 75.0}}, "longitudinal_mean": {"r²SCAN": {"100 T nm": 0.31, "1000 T nm": 2.3}, "PBEsol": {"100 T nm": 0.29, "1000 T nm": 2.7}, "LAK": {"100 T nm": 0.3, "1000 T nm": 2.2}, "HSE06": {"100 T nm": 0.32, "1000 T nm": 2.4}, "r²SCAN with spin–orbit coupling": {"100 T nm": 0.32, "1000 T nm": 2.4}}, "in_r²SCAN_at_100_T_nm": {"field along x": {"current along x": 0.044, "current along y": 0.11, "current along z": 1.7}, "field along y": {"current along x": 0.11, "current along y": 0.048, "current along z": 1.7}, "field along z": {"current along x": 2.2, "current along y": 2.2, "current along z": 0.83}}}, "Fermi_surface": {"r²SCAN": {"rho_lambda_1e-16_ohm_m2": {"along a": 71.4, "along c": 3730.0, "mean": 106.0}, "mean_speed_1e5_m_s": 2.16, "ballistic_conductance_1e15_S_m2": {"(0001)": 0.00824, "(10-10)": 0.0894, "(11-20)": 0.0896, "(10-11)": 0.0889}}, "PBEsol": {"rho_lambda_1e-16_ohm_m2": {"along a": 54.8, "along c": 3090.0, "mean": 81.4}, "mean_speed_1e5_m_s": 2.25, "ballistic_conductance_1e15_S_m2": {"(0001)": 0.0107, "(10-10)": 0.117, "(11-20)": 0.117, "(10-11)": 0.116}}, "LAK": {"rho_lambda_1e-16_ohm_m2": {"along a": 86.6, "along c": 3840.0, "mean": 128.0}, "mean_speed_1e5_m_s": 2.07, "ballistic_conductance_1e15_S_m2": {"(0001)": 0.00721, "(10-10)": 0.0738, "(11-20)": 0.0739, "(10-11)": 0.0734}}, "HSE06": {"rho_lambda_1e-16_ohm_m2": {"along a": 96.8, "along c": 3790.0, "mean": 143.0}, "mean_speed_1e5_m_s": 2.23, "ballistic_conductance_1e15_S_m2": {"(0001)": 0.00688, "(10-10)": 0.0661, "(11-20)": 0.0662, "(10-11)": 0.0657}}, "r²SCAN with spin–orbit coupling": {"rho_lambda_1e-16_ohm_m2": {"along a": 72.4, "along c": 3830.0, "mean": 108.0}, "mean_speed_1e5_m_s": 2.1, "ballistic_conductance_1e15_S_m2": {"(0001)": 0.00812, "(10-10)": 0.0883, "(11-20)": 0.0884, "(10-11)": 0.0877}}}, "at_0_K": {"Hall_coefficient_1e-10_m3_C": {"r²SCAN": {"equal_mean_free_paths": {"field along a": -77.7, "field along c": -47.2, "mean": -67.5}, "equal_relaxation_times": {"field along a": -76.2, "field along c": 52.7, "mean": -33.2}}, "PBEsol": {"equal_mean_free_paths": {"field along a": -49.0, "field along c": -30.0, "mean": -42.7}, "equal_relaxation_times": {"field along a": -53.1, "field along c": 28.0, "mean": -26.1}}, "LAK": {"equal_mean_free_paths": {"field along a": -122.0, "field along c": -66.7, "mean": -104.0}, "equal_relaxation_times": {"field along a": -98.7, "field along c": 82.1, "mean": -38.5}}, "HSE06": {"equal_mean_free_paths": {"field along a": -234.0, "field along c": -71.4, "mean": -180.0}, "equal_relaxation_times": {"field along a": -117.0, "field along c": 107.0, "mean": -42.2}}, "r²SCAN with spin–orbit coupling": {"equal_mean_free_paths": {"field along a": -79.6, "field along c": -48.2, "mean": -69.1}, "equal_relaxation_times": {"field along a": -79.5, "field along c": 50.8, "mean": -36.1}}}, "largest_change_of_a_component_with_finer_meshes_and_sheets_in_r²SCAN": {"equal_mean_free_paths": {"1e-10_m3_C": 0.13, "percent_of_the_largest_component": 0.2}, "equal_relaxation_times": {"1e-10_m3_C": 0.18, "percent_of_the_largest_component": 0.2}}}, "copper_calculated_likewise": {"Hall_coefficient_at_295_K_1e-10_m3_C": {"with_the_phonons'_scattering": {"r²SCAN": -0.399, "PBEsol": -0.389, "RPBE": -0.477}, "equal_mean_free_paths": {"r²SCAN": -0.357, "PBEsol": -0.358, "LAK": -0.35, "HSE06": -0.375}, "equal_relaxation_times": {"r²SCAN": -0.452, "PBEsol": -0.453, "LAK": -0.444, "HSE06": -0.472}}, "transverse_magnetoresistance_at_100_T_nm_percent": {"r²SCAN": 0.027, "PBEsol": 0.027, "LAK": 0.027, "HSE06": 0.028}}, "structure_in_r²SCAN": {"conventional_cell": {"lengths_A": [3.4432, 3.4432, 27.5329], "angles_deg": [90.0, 90.0, 120.0]}, "primitive_vectors_A": [[1.7216, 0.994, 9.1776], [-1.7216, 0.994, 9.1776], [0.0, -1.9879, 9.1776]], "fractional_sites": [["Zr", 0.1236, 0.1236, 0.1236], ["Zr", 0.8764, 0.8764, 0.8764], ["Cl", 0.3939, 0.3939, 0.3939], ["Cl", 0.6061, 0.6061, 0.6061]]}, "notes_on_the_results": {"doubts": ["Its lattice has imaginary harmonic phonons at 295 K in RPBE, of up to 0.43i meV. Whether the real crystal keeps this structure wasn't calculated.", "The mean Hall coefficient's sign depends on the scattering: r²SCAN's for equal paths is the opposite of that for the phonons' own scattering in r²SCAN, and so may be wrong.", "In r²SCAN its ρλ differs 52-fold between directions, so a polycrystal's Hall coefficient can lie far from this mean.", "In r²SCAN, PBEsol, LAK, HSE06 and r²SCAN with spin–orbit coupling it conducts so poorly in some direction that the Hall components with the current or the Hall voltage along it, and so their mean, may be numerically unsure."]}, "run_times": ["r²SCAN relaxation of the crystal, with a search for lower electronic states, in our DFT code (4 atoms): 186 s on 32 vCPUs (Intel Xeon).", "r²SCAN Fermi sheets at 295 K, with their orbits in a magnetic field, in our DFT code (4 atoms): 28 s on 16 vCPUs (Intel Xeon).", "r²SCAN Fermi sheets at 0 K, with their orbits in a magnetic field, in our DFT code, 2 runs (4 atoms): 23 to 80 s each on 16 vCPUs (Intel Xeon).", "PBEsol Fermi sheets at 295 K, with their orbits in a magnetic field, in our DFT code (4 atoms): 29 s on 16 vCPUs (AMD EPYC).", "PBEsol Fermi sheets at 0 K, with their orbits in a magnetic field, in our DFT code (4 atoms): 12 s on 16 vCPUs (AMD EPYC).", "LAK Fermi sheets at 295 K, with their orbits in a magnetic field, in our DFT code (4 atoms): 40 s on 16 vCPUs (Intel Xeon).", "LAK Fermi sheets at 0 K, with their orbits in a magnetic field, in our DFT code (4 atoms): 41 s on 16 vCPUs (Intel Xeon).", "HSE06 Fermi sheets at 295 K, with their orbits in a magnetic field, in our DFT code (4 atoms): 246 s on 16 vCPUs (Intel Xeon).", "HSE06 Fermi sheets at 0 K, with their orbits in a magnetic field, in our DFT code (4 atoms): 82 s on 16 vCPUs (Intel Xeon).", "r²SCAN with spin–orbit coupling Fermi sheets at 295 K, with their orbits in a magnetic field, in our DFT code (4 atoms): 146 s on 16 vCPUs (Intel Xeon).", "r²SCAN with spin–orbit coupling Fermi sheets at 0 K, with their orbits in a magnetic field, in our DFT code (4 atoms): 154 s on 16 vCPUs (Intel Xeon).", "r²SCAN phonons and their Hall coefficient, in our DFT code (4 atoms): 3,934 s on 32 vCPUs (Intel Xeon).", "PBEsol relaxation of the crystal, with a search for lower electronic states, in our DFT code (4 atoms): 65 s on 32 vCPUs (AMD EPYC).", "PBEsol phonons and their Hall coefficient, in our DFT code (4 atoms): 995 s on 32 vCPUs (AMD EPYC).", "RPBE relaxation of the crystal, with a search for lower electronic states, in our DFT code (4 atoms): 185 s on 32 vCPUs (AMD EPYC).", "RPBE phonons and their Hall coefficient, in our DFT code (4 atoms): 3,585 s on 32 vCPUs (Intel Xeon).", "r²SCAN Fermi sheets at 295 K, for the sum over their triangles, in our DFT code (4 atoms): 48 s on 16 vCPUs (Intel Xeon).", "PBEsol Fermi sheets at 295 K, for the sum over their triangles, in our DFT code (4 atoms): 37 s on 16 vCPUs (AMD EPYC).", "LAK Fermi sheets at 295 K, for the sum over their triangles, in our DFT code (4 atoms): 45 s on 16 vCPUs (AMD EPYC).", "HSE06 Fermi sheets at 295 K, for the sum over their triangles, in our DFT code (4 atoms): 178 s on 16 vCPUs (AMD EPYC).", "r²SCAN with spin–orbit coupling Fermi sheets at 295 K, for the sum over their triangles, in our DFT code (4 atoms): 157 s on 16 vCPUs (AMD EPYC).", "r²SCAN Fermi sheets at 0 K, for the sum over their triangles, in our DFT code (4 atoms): 76 s on 16 vCPUs (Intel Xeon)."]}